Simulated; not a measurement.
{"formula": "LiSrGa", "space_group": "I4/mmm", "property": "electric field gradients and quadrupole couplings", "method": {"name": "r²SCAN", "program": "dft", "known_error": "In our tests on 74 crystals, 83 quadrupole couplings of various elements lay typically 10% from the measured ones, and within 25% four times in five, though small ones can be far off."}, "notes": ["The gradients are for atoms at rest. Vzz is the tensor's principal value of largest size. A coupling is the size of eQVzz/h, for the isotope's tabulated quadrupole moment Q (Stone, IAEA, INDC(NDS)-0833, 2021)."], "caution": "Some of these results are doubtful; see the notes after them.", "structure": {"cell": {"a": 4.731, "c": 14.099}, "sites": [["Li", "4c", 0, 0.5, 0], ["Sr", "4e", 0, 0, 0.1717], ["Ga", "4e", 0, 0, 0.4084]], "relaxed_in": "r²SCAN", "starting_structure": "a calculated one from the Open Quantum Materials Database"}, "values": {"sites": {"Li": {"Vzz_1e21_V_per_m2": -0.25, "asymmetry": 0.67, "isotope": "7Li", "quadrupole_coupling_size_MHz": 0.239, "highest_NQR_line_MHz": 0.128}, "Sr": {"Vzz_1e21_V_per_m2": 1.75, "asymmetry": 0.0, "isotope": "87Sr", "quadrupole_coupling_size_MHz": 12.9, "highest_NQR_line_MHz": 2.15}, "Ga": {"Vzz_1e21_V_per_m2": -3.29, "asymmetry": 0.0, "Vzz_axis": "along c (towards a neighbouring Ga)", "isotope": "69Ga", "quadrupole_coupling_size_MHz": 13.6, "highest_NQR_line_MHz": 6.81}}}, "ground_state": {"method": "r²SCAN", "program": "dft", "energy_above_hull_meV_per_atom": 0, "magnetic_order": "none"}, "notes_on_the_results": {"notes": ["By Löwdin's projections, Ga's p orbital along the axis of Vzz holds 0.90 electrons, and the two across it 0.94 each on average. These counts move charge from anions to cations, so they compare only between sites with like neighbours, and to about 0.03 electron. In our tests an imbalance of under 0.2 electron followed the gradient poorly.", "At Li and Sr, a coarser mesh of k-points may change the gradient by up to a quarter, or by 0.04 × 10²¹ V/m² where it is small."]}, "run_times": {"this_property": ["r²SCAN single point with electric field gradients (6 atoms, 2,304 k-points): 11 s on 16 vCPUs (Intel Xeon).", "r²SCAN single point with electric field gradients (6 atoms, 1,200 k-points): 17 s on 4 vCPUs (Intel Xeon).", "r²SCAN single point (6 atoms, 576 k-points): 16 s on 4 vCPUs (Intel Xeon).", "Together these used 5.1 vCPU-minutes."]}}